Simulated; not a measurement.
{"formula": "C11H15N3O6S", "space_group": "P2_1", "property": "effective masses", "method": {"name": "r²SCAN+rVV10 without spin–orbit coupling or phonons, as the bare bands' conductivity masses, averaged over each edge's carriers at 300 K", "program": "The DFT code and BoltzTraP2 26.3.1"}, "notes": ["A carrier's mass is the harmonic mean over directions.", "The distance to the next band is the least at one k-point, among the states within 0.1 eV of the edge.", "A density-of-states mass gives the effective density of states at 300 K, and can lie under the conductivity mass where a band isn't parabolic.", "Values are capped at 50 mₑ. A heavier mass is only rough, and the interpolation's noise can make it far too light.", "Coordinates of k are in the reciprocal axes of the conventional cell.", "The remaining notes are on the crystal's structure and ground state.", "In a crystal of molecules, the gap in r²SCAN+rVV10 was typically 35 to 45% narrower than by G₀W₀ in our tests."], "caution": "Some of these results are doubtful; see the notes after them.", "structure": {"cell": {"a": 5.277, "b": 7.062, "c": 17.137, "beta": 92.26}, "sites": [["C", "2a", 0.0337, -0.0226, 0.2354], ["C", "2a", 0.0345, 0.2858, 0.732], ["C", "2a", 0.1744, 0.6873, 0.538], ["C", "2a", 0.1935, 0.0899, 0.0475], ["C", "2a", 0.224, 0.2488, 0.2912], ["C", "2a", 0.2977, 0, 0.2038], ["C", "2a", 0.2876, 0.2838, 0.0744], ["C", "2a", 0.3462, 0.2144, 0.2125], ["C", "2a", 0.3567, 0.539, 0.5507], ["C", "2a", 0.4165, 0.878, 0.6344], ["C", "2a", 0.4453, 0.0647, 0.3982], ["H", "2a", -0.0112, 0.0764, 0.0526], ["H", "2a", 0.0538, 0.1846, 0.7803], ["H", "2a", 0.1102, 0.5167, 0.8093], ["H", "2a", 0.1211, 0.9727, 0.5637], ["H", "2a", 0.1448, 0.391, 0.2952], ["H", "2a", 0.22, 0.2979, 0.7065], ["H", "2a", 0.2068, 0.3904, 0.0351], ["H", "2a", 0.2224, 0.4615, 0.1638], ["H", "2a", 0.2819, 0.6593, 0.311], ["H", "2a", 0.2462, 0.0581, 0.9878], ["H", "2a", 0.3253, 0.4054, 0.5212], ["H", "2a", 0.3016, 0.9576, 0.3862], ["H", "2a", 0.4381, 0.9208, 0.2396], ["H", "2a", 0.4498, 0.7468, 0.7845], ["H", "2a", 0.4955, 0.2904, 0.0701], ["O", "2a", -0.019, 0.6782, 0.4955], ["O", "2a", 0.0305, 0.1156, 0.2979], ["O", "2a", 0.1316, 0.7233, 0.329], ["O", "2a", 0.2072, 0.7342, 0.097], ["O", "2a", 0.3903, 0.4153, 0.9047], ["O", "2a", 0.4371, 1.0214, 0.6754], ["N", "2a", 0.205, 0.3207, 0.1529], ["N", "2a", 0.2286, 0.8547, 0.5786], ["N", "2a", 0.4158, 0.2287, 0.3562], ["S", "2a", 0.3394, 0.9129, 0.1072]], "relaxed_in": "r²SCAN+rVV10", "starting_structure": "a measured one from the Crystallography Open Database"}, "values": {"electron_mass_mₑ": 9.1, "electron_masses_by_direction_mₑ": {"along a": 3.6, "along b": 19, "normal to the ab plane": "over 50"}, "electron_density_of_states_mass_mₑ": 9.8, "effective_density_of_conduction_states_at_300_K_per_cm3": 7.7e+20, "conduction_bottom_at": "zone-boundary point k = (0.5, 0.5, 0)", "distance_to_the_next_conduction_band_eV": 0.0, "hole_mass_mₑ": 10, "hole_masses_by_direction_mₑ": {"along b": 6.5, "along a": 6.8, "normal to the ab plane": "over 50"}, "hole_density_of_states_mass_mₑ": 6.5, "effective_density_of_valence_states_at_300_K_per_cm3": 4.1e+20, "valence_top_at": "zone-boundary point k = (0.5, 0, −0.5)", "distance_to_the_next_valence_band_eV": 0.0}, "ground_state": {"method": "r²SCAN+rVV10", "program": "dft", "energy_above_hull_meV_per_atom": 230, "magnetic_order": "none"}, "notes_on_the_results": {"notes": ["Electrons, whose edge lies at the zone-boundary point k = (0.5, 0.5, 0): 3.63 mₑ along a, 19.1 along b and 7600 normal to the ab plane, with a harmonic mean of 9.14. Their density-of-states mass, with all bands and valleys, is 9.80 mₑ. Two bands meet at the edge, to within 5 meV.", "Holes, whose edge lies at the zone-boundary point k = (0.5, 0, −0.5): 6.53 mₑ along b, 6.78 along a and 20000 normal to the ab plane, with a harmonic mean of 9.98. Their density-of-states mass, with all bands and valleys, is 6.47 mₑ. At the edge's own wavevector, the next band lies 0.11 eV lower. Among the states within 0.1 eV of the edge, that vertical distance falls to zero.", "HSE06 puts the valence top at zone-boundary point k = (0.5, 0, 0), so the holes' masses may differ from these.", "The remaining notes are on the crystal's structure and ground state.", "The crystal's relaxation moved far from the starting structure."], "on_the_method": {"known_error": "We have no test on crystals of molecules or on bands as narrow as its electrons' and holes', whose masses depend strongly on the functional, and whose real carriers often hop as small polarons."}}, "run_times": {"this_property": ["r²SCAN+rVV10 single point with band energies, 5 runs (72 atoms, 16 k-points): from 15 s (bands at 1 k-point) to 1.8 min (bands at 320 k-points) on 16 vCPUs, summing to 5.5 min.", "BoltzTraP2, band interpolation and Boltzmann transport (72 atoms, 7 bands, 123 irreducible k-points): 2 s on 4 vCPUs (AMD EPYC).", "Together these used 88 vCPU-minutes."]}}